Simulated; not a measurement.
{"formula": "Sr3In2GeSi", "space_group": "Imm2", "property": "orbital make-up of the electronic states", "method": {"name": "r²SCAN, with Löwdin's projections of the states", "program": "our DFT code", "known_error": "In our tests on 61 crystals, our DFT code and VASP agreed within 0.05 eV on a centre and 1 point on a share nine times in ten, but another choice of orbitals often changes a share by 10 to 60% of itself, and typically moves a centre by 0.1 eV, or by 0.3 for an early metal's d and 0.7 for a metal's p."}, "notes": ["Our DFT code projects the states on free atoms' orbitals, made orthogonal by Löwdin's method, and our own script averages over energy, so counts and shares are approximate.", "A shell's centre is the mean energy of the middle 80% of its filled states, over all its element's atoms, and its marks are the means around their 10% and 90% points. Its count includes its share of the bonds, so a formally empty shell has one too.", "Energies are from the Fermi level, and states are counted down to −17 eV. A shell may have gaps between its marks, so its centre is a mean and needn't be a level. Weight in a distant band can pull a mark far out, and the centre too.", "Densities of states are of both spins, and are converged to about 5%, except beside narrow peaks and in dips. Those at the Fermi level are averaged over about 0.1 eV, so beside a steep edge they take in its tail.", "The rest of the states lies in shells that aren't named, such as most elements' outer s, or in no orbital, as between the atoms. Most metals' empty p shells aren't projected on, so their neighbours' counts and shares take in part of that weight.", "The empty d shell of Sr is projected on for the shares, and not for the counts.", "The d shell of Sr is wide enough to take in part of the neighbours' states, so its weight at the Fermi level can be too high.", "These states are calculated without spin–orbit coupling, which would split In 5p."], "values": {"filled_shells": {"In 5s": {"electrons_per_atom": 1.2, "centre_eV": -6.07, "lower_mark_eV": -8.9, "upper_mark_eV": -3.0}, "In 5p": {"electrons_per_atom": 2.5, "centre_eV": -2.54, "lower_mark_eV": -7.4, "upper_mark_eV": -0.5}, "Ge 4s": {"electrons_per_atom": 1.5, "centre_eV": -8.19, "lower_mark_eV": -9.2, "upper_mark_eV": -4.5}, "Ge 4p": {"electrons_per_atom": 3.7, "centre_eV": -1.88, "lower_mark_eV": -4.4, "upper_mark_eV": -0.8}, "Si 3p": {"electrons_per_atom": 3.7, "centre_eV": -1.93, "lower_mark_eV": -4.4, "upper_mark_eV": -0.8}}, "states_at_the_fermi_level_per_eV_per_atom": 0.26, "mean_states_per_eV_per_atom_in_ranges_from_the_fermi_level": {"−1.5 to 0 eV": 0.55, "−0.3 to 0 eV": 0.31, "0 to 0.3 eV": 0.24, "0 to 1.5 eV": 0.46}, "shares_at_the_fermi_level_percent": {"Sr 4d": 51, "In 5p": 24, "Si 3p": 9, "Ge 4p": 9, "In 5s": 4, "the rest": 4}, "states_at_the_fermi_level_per_eV_per_atom_of_its_element": {"Sr 4d": 0.31, "In 5s": 0.033, "In 5p": 0.22, "Ge 4s": 0.002, "Ge 4p": 0.16, "Si 3p": 0.16}}, "structure": {"cell": {"a": 4.36, "b": 4.882, "c": 19.999}, "sites": [["Sr", "2a", 0, 0, 0], ["Sr", "2a", 0, 0, 0.3731], ["Sr", "2b", 0, 0.5, 0.6856], ["In", "2b", 0, 0.5, 0.1162], ["In", "2b", 0, 0.5, 0.2556], ["Ge", "2a", 0, 0, 0.835], ["Si", "2a", 0, 0, 0.5399]], "relaxed_in": "r²SCAN", "starting_structure": "a calculated one from the Open Quantum Materials Database"}, "ground_state": {"method": "r²SCAN", "program": "our DFT code", "energy_above_hull_meV_per_atom": 53, "magnetic_order": "none"}, "notes_on_the_results": {"notes": ["Within 1.5 eV of the Fermi level the density of states, per eV and atom and averaged over about 0.1 eV, is highest (0.93) at −1.10 eV. It stays above half of that from −2.63 to −0.78 eV, which reaches beyond those 1.5 eV. Within 1.5 eV of the Fermi level it is lowest (0.24) at +0.15 eV."]}, "run_times": {"this_property": ["Our DFT code, r²SCAN single point with density of states, 2 runs (7 atoms, 8×8×8 k-mesh, 16×16×16 k-mesh for the density of states): 69 to 71 s each on 16 vCPUs (AMD EPYC).", "Of these, the runs added for the analysis of the shells (methods run: r²SCAN) used 19 vCPU-minutes.", "Of these, the runs added for the analysis of the Fermi level (methods run: r²SCAN) used 18 vCPU-minutes.", "A calculation may also rest on runs that weren't added for it."]}}